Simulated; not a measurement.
{"formula": "Ba2Zn2As2O", "space_group": "C2/m", "property": "band gap", "method": {"name": "HSE06, without phonons or spin–orbit coupling, but for the values that name the coupling", "program": "dft", "known_error": "In our tests on 150 semiconductors to which it gave 1 to 4 eV, HSE06 missed the measured gap by 0.3 eV on average, and was up to about 1 eV too narrow in ionic ones."}, "notes": ["In our tests on 16 gaps under 4 eV, HSE06 with the coupling was 0.2 eV narrower than measured on average, and it can be 1 eV narrower in an ionic crystal.", "Coordinates of k are in the reciprocal axes of the conventional cell."], "structure": {"cell": {"a": 12.228, "b": 4.127, "c": 7.495, "beta": 122.56}, "sites": [["Ba", "4i", 0.4558, 0, 0.7148], ["Zn", "4i", 0.1906, 0, 0.081], ["As", "4i", 0.1907, 0, 0.7293], ["O", "2a", 0, 0, 0]], "relaxed_in": "r²SCAN", "starting_structure": "a calculated one, made by putting other elements into a structure from the Materials Project or the Crystallography Open Database and relaxing it with the learned potential PET-OMat"}, "values": {"band_gap_eV": 1.48, "gap_type": "direct", "valence_top_at": "zone-boundary point k = (1, 0, 0)", "conduction_bottom_at": "zone-boundary point k = (1, 0, 0)", "least_direct_gap_eV": 1.48, "band_gap_with_spin_orbit_eV": 1.42}, "ground_state": {"method": "r²SCAN", "program": "dft", "energy_above_hull_meV_per_atom": 0, "band_gap_eV": 1.11, "magnetic_order": "none"}, "notes_on_the_results": {"notes": ["The valence bands are as high at Γ, to within 0.01 eV.", "The gap with spin–orbit coupling is HSE06's, less the 0.06 eV that the coupling takes from the gap in r²SCAN on this structure."]}, "run_times": {"this_property": ["HSE06 single point with band energies (7 atoms, 108 k-points, bands at 2 k-points): 24 s on 16 vCPUs (AMD EPYC).", "r²SCAN+SOC single point with band energies (7 atoms, 60 k-points, with a search for the band edges over many further k-points): 11 s on 16 vCPUs (AMD EPYC).", "Together these used 9.3 vCPU-minutes.", "Of these, the runs added for a study of the band edges with spin–orbit coupling (methods run: r²SCAN+SOC) used 2.9 vCPU-minutes.", "A calculation may also rest on runs that weren't added for it."]}}